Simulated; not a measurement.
{"formula": "Sr2PtZnN", "space_group": "P2_1/m", "property": "plasma frequency and Fermi velocity", "method": {"name": "r²SCAN", "program": "The DFT code and BoltzTraP2 26.3.1", "known_error": "In our tests on 28 metals, its plasma frequencies missed the measured ones by 13% in the median and were mostly too high, most of all in the magnets Fe and FeSn, at 1.7 and 2.6 times the measured."}, "notes": ["BoltzTraP2 interpolated the bands from 270 irreducible k-points. The sums over the Fermi surface are at 300 K, without spin–orbit coupling. The plasma frequency is Drude's, unscreened. All electrons are taken to have one mean free path λ, which isn't calculated. Correlations that make electrons heavier are left out."], "values": {"plasma_frequency_eV": 3.15, "rms_fermi_velocity_1e5_m_per_s": 4.85, "resistivity_times_mean_free_path_1e-16_ohm_m2": 28.2, "lowest_plasma_frequency_eV": 1.42, "highest_plasma_frequency_eV": 4.85, "resistivity_times_mean_free_path_along_best_axis_1e-16_ohm_m2": 15.0, "resistivity_times_mean_free_path_along_worst_axis_1e-16_ohm_m2": 71.4}, "structure": {"cell": {"a": 6.812, "b": 4.039, "c": 8.508, "beta": 108.62}, "sites": [["Sr", "2e", 0.1697, 0.25, 0.3768], ["Sr", "2e", 0.2075, 0.25, 0.9656], ["Pt", "2e", 0.6852, 0.25, 0.3046], ["Zn", "2e", 0.5313, 0.25, 0.7387], ["N", "2e", 0.8235, 0.25, 0.8282]], "relaxed_in": "r²SCAN", "starting_structure": "a calculated one from the Alexandria database"}, "ground_state": {"method": "r²SCAN", "program": "dft", "energy_above_hull_meV_per_atom": 74, "magnetic_order": "none"}, "notes_on_the_results": {"notes": ["The plasma frequency is 4.85 eV along b, 2.07 along a and 1.42 normal to the ab plane, with a root mean square of 3.15. On their own k-mesh, these sums have 0.36 states per eV and atom at the Fermi level.", "The resistivity times λ is 15.0 × 10⁻¹⁶ Ω m² along b, 38.9 along a and 71.4 normal to the ab plane, with a harmonic mean of 28.2."]}, "run_times": {"this_property": ["r²SCAN single point with band energies, 3 runs (10 atoms, 200 k-points): from 9 s (bands at 95 k-points) to 15 s (bands at 320 k-points) on 16 vCPUs (AMD EPYC), summing to 38 s.", "BoltzTraP2, band interpolation and Boltzmann transport, 2 runs (10 atoms, 3 bands): 4 s (95 irreducible k-points) and 4 s (270 irreducible k-points) on 4 vCPUs (AMD EPYC).", "Together these used 11 vCPU-minutes."]}}